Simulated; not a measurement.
{"formula": "CoNiIr", "space_group": "C2/m", "property": "electric field gradients and quadrupole couplings", "method": {"name": "r²SCAN", "program": "our DFT code", "known_error": "These runs use our DFT code's usual PAW data, as the ground state did."}, "notes": ["The gradients are for atoms at rest. Vzz is the tensor's principal value of largest size. A coupling is the size of eQVzz/h, for the isotope's tabulated quadrupole moment Q (Stone, IAEA, INDC(NDS)-0833, 2021).", "Spin–orbit coupling is left out, which can move the gradients at and beside Ir. In our tests it moved some heavy elements' by next to nothing, and Bi's in Bi₂Se₃ by over half.", "The gradients are those of the magnetic state, whose order, uneven filling of the orbitals or slight distortion can give a site a gradient or an asymmetry that the structure's symmetry forbids. Where it makes a site's atoms differ, the largest is given. An NQR line leaves out the hyperfine field of that order, which would split it.", "The remaining notes are on the crystal's structure and ground state.", "r²SCAN puts the magnetic metals Cr, Fe and Co too low in energy beside many of their compounds, so one that has been made can seem unstable, most of all where that element is among its competing phases.", "The magnetic orders were compared without spin–orbit coupling, which is strong on Ir, and can change which is lowest.", "r²SCAN can give a metal moments that are too large, or that the real one lacks, and can choose the wrong order."], "caution": "Some of these results are doubtful; see the notes after them.", "structure": {"cell": {"a": 8.504, "b": 2.622, "c": 7.192, "beta": 114.81}, "sites": [["Co", "4i", 0.1688, 0, 0.0831], ["Ni", "4i", 0.167, 0, 0.5839], ["Ir", "4i", 0.5002, 0, 0.2483]], "relaxed_in": "r²SCAN", "starting_structure": "a calculated one from the Alexandria database"}, "values": {"sites": {"Co": {"Vzz_1e21_V_per_m2": -1.89, "asymmetry": 1.0, "isotope": "59Co", "quadrupole_coupling_size_MHz": 19.2, "highest_NQR_line_MHz": 3.67}, "Ni": {"Vzz_1e21_V_per_m2": -1.67, "asymmetry": 0.55, "isotope": "61Ni", "quadrupole_coupling_size_MHz": 6.56, "highest_NQR_line_MHz": 3.44}, "Ir": {"Vzz_1e21_V_per_m2": -7.18, "asymmetry": 0.51, "Vzz_axis": "along b (towards a neighbouring Ir)", "isotope": "191Ir", "quadrupole_coupling_size_MHz": 142, "highest_NQR_line_MHz": 73.9}}}, "ground_state": {"method": "r²SCAN", "program": "our DFT code", "energy_above_hull_meV_per_atom": 59, "magnetic_order": "ferromagnetic"}, "notes_on_the_results": {"notes": ["By Löwdin's projections in our DFT code, Ir's d orbitals hold 8.07 electrons, and dxy + dx²−y² − (dxz + dyz)/2 − dz² is +0.11, with z along the axis of Vzz. These counts move charge from anions to cations, so they compare only between sites with like neighbours, and to about 0.03 electron. A positive imbalance makes Vzz more positive, but uneven p orbitals, which aren't counted, often outweigh it.", "The gradient at Ir is less sure than the known error says.", "The gradient at Ni is less sure than the known error says. In our repeats of gradients over 0.3 × 10²¹ V/m² that passed our other checks, our DFT code's and VASP's sizes differed by over a quarter at 17 of 48 sites of Ni, against 4% of the sites of most other elements.", "At Co and Ni, a coarser mesh of k-points may change the gradient by up to a quarter, or by 0.04 × 10²¹ V/m² where it is small.", "Where the asymmetry is near 1, Vzz's sign and axis say little."]}, "run_times": {"this_property": ["Our DFT code, r²SCAN single point with electric field gradients (6 atoms, 5,880 k-points, spin-polarised): 3.0 min on 16 vCPUs (Intel Xeon).", "Our DFT code, r²SCAN single point with electric field gradients on a coarser k-mesh as a check (6 atoms, 2,688 k-points, spin-polarised): 63 s on 16 vCPUs (Intel Xeon).", "Our DFT code, r²SCAN single point (6 atoms, 1,600 k-points, spin-polarised): 65 s on 16 vCPUs (Intel Xeon).", "Together these used 82 vCPU-minutes."]}}